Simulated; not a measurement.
{"formula": "VNiP", "space_group": "Pnma", "property": "pair of antisites", "of": {"defect": "Ni and V on each other's sites", "charge": 0}, "method": {"name": "r²SCAN supercell, relaxed in a fixed cell", "program": "dft", "known_error": "It wasn't checked against measurement; in our tests larger cells changed it by up to 0.52 eV, and may change it by more where the two atoms aren't neighbours or leave their sites."}, "notes": ["Those differ slightly, which adds to the error of any difference between the runs, and can by itself fail a check.", "Two nearby atoms of unlike elements, from among Ni and V, were exchanged in an antiferromagnetic supercell of 96 atoms that repeats every 9.6 Å, and all atoms were relaxed in the fixed cell."], "caution": "The crystal's structure or ground state is in some doubt; see the notes after the results.", "values": {"energy_to_exchange_two_nearby_atoms_eV": 1.28}, "structure": {"cell": {"a": 5.85, "b": 3.515, "c": 6.807}, "sites": [["V", "4c", 0.0273, 0.25, 0.1686], ["Ni", "4c", 0.1437, 0.25, 0.5649], ["P", "4c", 0.2654, 0.25, 0.8748]], "relaxed_in": "r²SCAN", "starting_structure": "a calculated one from the Materials Project"}, "ground_state": {"method": "r²SCAN", "program": "dft", "energy_above_hull_meV_per_atom": 0, "magnetic_order": "antiferromagnetic"}, "notes_on_the_results": {"notes": ["The cheapest pair is Ni–V (2.75 Å), whose exchange takes 1.28 eV.", "The mean distance to the atoms that were nearest to each site goes from 2.24 to 2.30 Å with V on Ni's site (4 P) and from 2.59 to 2.58 Å with Ni on V's site (4 Ni and 5 P, which end at 2.32 to 2.80 Å).", "The exchanged atoms' moments: V −0.3 μB, against −1.3 on its own site. Each is counted in a sphere whose size follows the atom's shortest bond, so part of a change can come from that. It has a net moment of 1.37 μB.", "A learned potential (PET-OMat) gave DFT its first guesses, and found no other low minimum by pushing the atoms around this pair, leaving aside any in which it goes back. Also relaxed: Ni–V (2.72 Å), 0.19 eV higher; Ni–V (2.71 Å), 0.23 eV higher; Ni–V (2.69 Å), 0.27 eV higher; Ni–V (2.78 Å), 0.42 eV higher. That comparison is only on the relaxation's coarser k-points.", "The remaining notes are on the crystal's structure and ground state.", "Only some starts reach its moments, and DFT often gives such a metal moments that the real one lacks, so this one's may not be real."]}, "run_times": {"this_property": ["The learned potential PET-OMat, relaxations of a supercell with an antisite pair (96 atoms, 5 defect positions): 40 s on 16 vCPUs (AMD EPYC).", "r²SCAN relaxation in a fixed cell, 2 runs (96 atoms, 16 k-points, spin-polarised, 5 steps): 4.5 to 4.9 min each on 16 vCPUs.", "r²SCAN relaxation in a fixed cell, 4 runs (96 atoms, 16 k-points, spin-polarised): from 9 s (4 steps) to 12 s (6 steps) on one H100 GPU, summing to 43 s.", "r²SCAN single point, 2 runs (96 atoms, 16 k-points, spin-polarised): 12 to 13 min each on 16 vCPUs (AMD EPYC).", "r²SCAN single point, 5 runs (96 atoms, 16 k-points, spin-polarised): 7 to 8 s each on one H100 GPU, summing to 39 s.", "r²SCAN single point, 13 runs (spin-polarised): from 30 s (24 atoms, 576 k-points) to 8.1 min (96 atoms, 16 k-points) on 16 vCPUs, summing to 49 min.", "r²SCAN single point (24 atoms, 64 k-points, spin-polarised): 23 s on 4 vCPUs (AMD EPYC 9R45).", "r²SCAN single point (96 atoms, 144 k-points, spin-polarised): 14 min on 32 vCPUs (AMD EPYC).", "Together these used 30 vCPU-hours and 82 s of an H100.", "Its runs, timed or not, include those on the perfect crystal."]}}